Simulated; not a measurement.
{"formula": "NpTaO4", "space_group": "P2/c", "property": "effective masses", "method": {"name": "r²SCAN without spin–orbit coupling or phonons, as the bare bands' conductivity masses, averaged over each edge's carriers at 300 K", "program": "The DFT code and BoltzTraP2 26.3.1"}, "notes": ["A carrier's mass is the harmonic mean over directions.", "The distance to the next band is the least at one k-point, among the states within 0.1 eV of the edge.", "The moments are held in their order, which a real crystal may have lost at 300 K. Another order, even of nearly the same energy, can halve or double a heavy mass.", "Values are capped at 50 mₑ. A heavier mass is only rough, and the interpolation's noise can make it far too light.", "In reality an actinide's 5f bands are much changed by spin–orbit coupling and by correlation, which are left out, so the figures for any edge that is made of them are only a rough guide.", "The remaining notes are on the crystal's structure and ground state.", "A partly filled 5f shell has several states in r²SCAN, and a calculation can end in one that is up to 0.1 eV per atom above the lowest, with another gap and another ranking of the magnetic orders.", "The ground state's moments on neptunium are the spins alone, without the orbital moments that spin–orbit coupling brings. The real moments on neptunium, and their order, may be quite different, or they may vanish.", "r²SCAN puts the filled 5f levels of neptunium too high and the empty ones too low, so the real gap may be much wider than r²SCAN's, as it was by 1.5 to 2 eV in our tests of three dioxides.", "With spin–orbit coupling a gap in r²SCAN is usually too narrow, so it needn't be nearer the real one than the gap without.", "r²SCAN can choose the wrong magnetic order, or give one to a crystal that really has none."], "caution": "Some of these results are doubtful; see the notes after them.", "values": {"electron_mass_mₑ": 2.7, "electron_masses_by_direction_mₑ": {"at 10° from c": 1.4, "at 10° from the normal to the bc plane": 3.2, "along b": 12}, "electron_density_of_states_mass_mₑ": 4.2, "effective_density_of_conduction_states_at_300_K_per_cm3": 2.2e+20, "distance_to_the_next_conduction_band_of_its_spin_eV": 0.11, "hole_mass_mₑ": 13, "hole_masses_by_direction_mₑ": {"at 20° from [10−1]": 7.2, "at 18° from [101]": 10, "along b": "over 50"}, "hole_density_of_states_mass_mₑ": 13, "effective_density_of_valence_states_at_300_K_per_cm3": 1.1e+21, "distance_to_the_next_valence_band_of_its_spin_eV": 0.0}, "structure": {"cell": {"a": 5.261, "b": 5.62, "c": 5.451, "beta": 97.32}, "sites": [["Np", "2e", 0, 0.2283, 0.25], ["Ta", "2f", 0.5, 0.6806, 0.25], ["O", "4g", 0.2559, 0.095, 0.6146], ["O", "4g", 0.2778, 0.4352, 0.9971]], "relaxed_in": "r²SCAN", "starting_structure": "a calculated one from the Open Quantum Materials Database"}, "ground_state": {"method": "r²SCAN", "program": "dft", "energy_above_hull_meV_per_atom": 0, "magnetic_order": "antiferromagnetic"}, "notes_on_the_results": {"notes": ["Holes: 7.19 mₑ at 20° from [10−1], 10.4 at 18° from [101] and 3100 along b, with a harmonic mean of 12.8. Their density-of-states mass, with all bands and valleys, is 12.6 mₑ. At the edge's own wavevector, the next band of its spin lies 0.15 eV lower. Among the states within 0.1 eV of the edge, that vertical distance falls to zero.", "The gap of these bands, 1.06 eV, is well under HSE06's, 2.16, so their edges may be other states than the real ones, or have other shapes.", "The magnetic cell is twice as large as the crystal's primitive cell. That folds the bands, so the next band can be the same one, brought from another wavevector."], "on_the_method": {"known_error": "We have no test on magnets or on bands as narrow as its holes', whose masses depend strongly on the functional, and whose real carriers often hop as small polarons."}}, "run_times": {"this_property": ["r²SCAN single point with band energies, 6 runs (24 atoms, 112 k-points, spin-polarised): from 40 s (bands at 58 k-points) to 2.0 min (bands at 320 k-points) on 16 vCPUs (AMD EPYC), summing to 8.0 min.", "BoltzTraP2, band interpolation and Boltzmann transport (24 atoms, 26 bands, 561 irreducible k-points): 10 s on 4 vCPUs (Intel Xeon).", "Together these used 2.1 vCPU-hours."]}}